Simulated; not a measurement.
{"formula": "ZnFe2O4", "space_group": "Fd-3m", "property": "electric field gradients and quadrupole couplings", "method": {"name": "r²SCAN+U (U = 2.5 eV on Fe)", "program": "dft", "known_error": "In our tests on 74 crystals, none a known magnet or with a U, 83 quadrupole couplings lay typically 10% from the measured ones, but small ones can be far off, and in four salts with nearly degenerate d orbitals Fe's Mössbauer splittings were mostly 1.6 to 3 times too large."}, "notes": ["The gradients are for atoms at rest. Vzz is the tensor's principal value of largest size. A coupling is the size of eQVzz/h, for the isotope's tabulated quadrupole moment Q (Stone, IAEA, INDC(NDS)-0833, 2021).", "The remaining notes are on the crystal's structure and ground state.", "In our tests on oxides, the gap in r²SCAN with a U missed measured ones by 0.5 eV on average, and was about as often too wide as too narrow.", "r²SCAN+U can choose the wrong magnetic order, or give one to a crystal that really has none."], "structure": {"origin_choice": 2, "cell": {"a": 8.449}, "sites": [["Zn", "8a", 0.125, 0.125, 0.125], ["Fe", "16d", 0.5, 0.5, 0.5], ["O", "32e", 0.26, 0.26, 0.26]], "relaxed_in": "r²SCAN+U (U = 2.5 eV on Fe)", "starting_structure": "a measured one from the Crystallography Open Database"}, "values": {"sites": {"Zn": {"Vzz_1e21_V_per_m2": -0.059, "asymmetry": 0.0, "isotope": "67Zn", "quadrupole_coupling_size_MHz": 0.174, "highest_NQR_line_MHz": 0.052}, "Fe": {"Vzz_1e21_V_per_m2": -1.39, "asymmetry": 0.08}, "O": {"Vzz_1e21_V_per_m2": 2.87, "asymmetry": 0.01, "Vzz_axis": "along ⟨111⟩ (towards a neighbouring Zn)", "isotope": "17O", "quadrupole_coupling_size_MHz": 1.77, "highest_NQR_line_MHz": 0.532}}}, "ground_state": {"method": "r²SCAN+U", "program": "dft", "energy_above_hull_meV_per_atom": 0, "magnetic_order": "antiferromagnetic"}, "notes_on_the_results": {"notes": ["By Löwdin's projections, O's p orbital along the axis of Vzz holds 1.73 electrons, and the two across it 1.77 each on average. These counts move charge from anions to cations, so they compare only between sites with like neighbours, and to about 0.03 electron. So small an imbalance says little about the gradient.", "The gradients are those of the magnetic state, whose order, uneven filling of the orbitals or slight distortion can give a site a gradient or an asymmetry that the structure's symmetry forbids. Where it makes a site's atoms differ, the largest is given. Vzz runs from +2.46 to +2.87 at O and from −0.06 to 0.00 at Zn. An NQR line leaves out the hyperfine field of that order, which would split it."]}, "run_times": {"this_property": ["r²SCAN+U single point with electric field gradients (28 atoms, 216 k-points, spin-polarised): 71 s on 16 vCPUs (AMD EPYC).", "r²SCAN+U single point (28 atoms, 216 k-points, spin-polarised): 76 s on 16 vCPUs (AMD EPYC).", "Together these used 39 vCPU-minutes."]}}